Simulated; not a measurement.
{"material": "amorphous Ti₀.₆P₀.₄O₂.₂ on 4H-SiC", "family": "amorphous insulators on GaN and silicon carbide", "design": {"channel": "4H-SiC", "host": "Ti", "guest": "P", "share": 0.4, "nitrogen": 0}, "what": "one cell of amorphous Ti₀.₆P₀.₄O₂.₂", "formula": "Ti21O77P14", "method": "Quenched from the melt with the learned potential PET-MAD, which also gave the vibrations, and relaxed with its cell in r²SCAN (our DFT code). The gap with vibrations is from one snapshot, so its difference from the gap at rest is noisy. A gap is at Γ. It passes over one filled level for every 20 anions, and up to as many empty ones that are spread over fewer than ten atoms. The optical permittivity is from r²SCAN in VASP.", "check_against_measurements": {"summary": "Barriers for holes were compared with 18 photoemission values from three groups, mostly of simple oxides on GaN. A change of insulator within one group's values was 0.63 eV off, against 1.03 eV for predicting no change, but among the metal oxides alone it was hardly better than predicting no change. Barriers for electrons failed the same check (1.6 eV off, no better than no change), and oxynitrides, the interface's own dipole and the other properties are unchecked.", "properties": {"barrier for holes": {"bar": "missed, with an error in a change of 0.63 eV, where 0.5 was allowed and predicting no change gives 1.03", "least_change_taken_as_resolved": "0.65 eV"}}, "failed": {"barrier for electrons": "an error in a change of 1.63 eV, against a bar of 0.50 and 1.60 for predicting no change"}}, "known_limit": "Against 12 measured cases on GaN and SiC, ten of this method's conduction edges were within about 0.8 eV, as often high as low. MgO's was about 3 eV too low, and that of an oxide of Al and Ti 1.5 eV too high. So a change in the barrier for electrons between insulators was no better than predicting none.", "caveats": ["By our own rule, a cell is partly crystallised if its cations' strongest Bragg peak is over half a perfect crystal's. Glassy ones have 0.15 to 0.4 of it, and some lie between.", "The hybrid's gaps of these glasses can miss those of real films by about 2 eV either way. Silica's is 9.9 eV against a measured 8.9 (Afanas'ev and Stesmans, 2000), and MgO's barriers on GaN are 2.3 eV for holes and 0.1 for electrons, against a measured 1.2 and 2.8 (Supardan and colleagues, 2019)."], "quench_ps": 13.8, "partly_crystallised": false, "density_g_cm3": 2.146, "optical_permittivity_zz": 2.801, "gap_ev": {"r2scan": 3.46, "hse06": 4.772, "dielectric_dependent_pbe0": 6.673, "dielectric_dependent_pbe0_with_vibrations": 5.889}, "cations": {"P": {"anions_around": 4.0, "median_bond_angstrom": 1.538}, "Ti": {"anions_around": 4.714, "median_bond_angstrom": 1.88}}, "largest_force_left_ev_angstrom": 0.06, "structure_from_learned_potential": {"lattice_angstrom": [[12.447, 0.0, 0.0], [0.0, 12.447, 0.0], [0.0, 0.0, 12.447]], "sites_fractional": [["O", 0.0244, 0.848, 0.8331], ["P", 0.1152, 0.3933, 0.2458], ["O", 0.2952, 0.9078, 0.3029], ["Ti", 0.0453, 0.6467, 0.6112], ["O", 0.8458, 0.1169, 0.9147], ["O", 0.4949, 0.362, 0.0005], ["O", 0.0862, 0.2702, 0.2466], ["Ti", 0.2542, 0.0297, 0.2823], ["O", 0.3718, 0.9417, 0.6777], ["O", 0.9544, 0.3478, 0.7979], ["Ti", 0.074, 0.7506, 0.3375], ["O", 0.9118, 0.0051, 0.7554], ["O", 0.5047, 0.1859, 0.1426], ["O", 0.1022, 0.6416, 0.4259], ["O", 0.0146, 0.4629, 0.2517], ["O", 0.254, 0.7823, 0.7957], ["O", 0.1282, 0.7234, 0.2071], ["O", 0.8951, 0.553, 0.4014], ["O", 0.2146, 0.6877, 0.9696], ["Ti", 0.1998, 0.3103, 0.026], ["O", 0.1862, 0.5993, 0.6655], ["O", 0.8678, 0.9208, 0.9354], ["O", 0.5459, 0.6742, 0.6812], ["Ti", 0.6635, 0.3025, 0.5015], ["O", 0.0888, 0.394, 0.9443], ["Ti", 0.335, 0.0463, 0.7686], ["O", 0.6702, 0.3572, 0.2379], ["O", 0.3437, 0.6102, 0.8383], ["O", 0.9251, 0.7386, 0.3318], ["O", 0.1698, 0.0645, 0.4111], ["O", 0.7303, 0.1904, 0.108], ["Ti", 0.6564, 0.5651, 0.7196], ["Ti", 0.3761, 0.9333, 0.0088], ["P", 0.9551, 0.829, 0.9302], ["O", 0.5943, 0.4744, 0.8107], ["O", 0.9711, 0.6392, 0.7352], ["Ti", 0.2989, 0.5388, 0.7123], ["Ti", 0.5843, 0.0514, 0.8843], ["O", 0.9194, 0.7053, 0.5328], ["P", 0.8361, 0.0129, 0.8506], ["P", 0.9711, 0.3896, 0.9134], ["O", 0.5168, 0.9694, 0.9836], ["O", 0.7484, 0.9879, 0.1436], ["O", 0.8031, 0.4934, 0.7232], ["O", 0.0231, 0.8372, 0.032], ["O", 0.6912, 0.1572, 0.4785], ["P", 0.1303, 0.9672, 0.4735], ["O", 0.3143, 0.2405, 0.1012], ["O", 0.0985, 0.8015, 0.6405], ["Ti", 0.5813, 0.3127, 0.1131], ["P", 0.3037, 0.7189, 0.8869], ["O", 0.6162, 0.1866, 0.9252], ["O", 0.2982, 0.1916, 0.736], ["O", 0.0783, 0.8866, 0.3939], ["P", 0.4574, 0.665, 0.5967], ["P", 0.8734, 0.672, 0.4236], ["O", 0.8964, 0.7223, 0.9273], ["Ti", 0.0497, 0.1532, 0.1624], ["Ti", 0.8674, 0.6086, 0.8267], ["O", 0.2574, 0.868, 0.0843], ["P", 0.3854, 0.1597, 0.161], ["O", 0.1711, 0.4249, 0.3522], ["O", 0.1804, 0.9758, 0.7291], ["O", 0.5074, 0.6778, 0.4835], ["O", 0.6862, 0.3606, 0.01], ["O", 0.3649, 0.7434, 0.6075], ["O", 0.4562, 0.3046, 0.794], ["O", 0.908, 0.3149, 0.9915], ["O", 0.797, 0.9847, 0.4328], ["O", 0.6007, 0.5306, 0.3228], ["Ti", 0.1556, 0.7769, 0.0759], ["P", 0.5766, 0.4111, 0.2974], ["O", 0.1282, 0.0434, 0.1938], ["O", 0.9049, 0.1192, 0.1701], ["O", 0.0469, 0.9961, 0.5598], ["O", 0.4789, 0.0742, 0.7917], ["O", 0.2869, 0.391, 0.7241], ["Ti", 0.776, 0.2461, 0.9695], ["O", 0.1828, 0.409, 0.1429], ["P", 0.7819, 0.0957, 0.1737], ["P", 0.8965, 0.2856, 0.4808], ["O", 0.6825, 0.3264, 0.6355], ["P", 0.3339, 0.2965, 0.79], ["O", 0.3554, 0.153, 0.2798], ["Ti", 0.0494, 0.9276, 0.7004], ["O", 0.8878, 0.169, 0.4302], ["O", 0.2289, 0.9098, 0.5215], ["O", 0.7454, 0.3008, 0.8297], ["O", 0.8931, 0.2735, 0.6025], ["Ti", 0.0409, 0.4922, 0.4159], ["O", 0.0316, 0.5097, 0.5611], ["O", 0.7169, 0.9947, 0.8244], ["Ti", 0.5774, 0.3444, 0.885], ["O", 0.3912, 0.7842, 0.9424], ["O", 0.7464, 0.1307, 0.2933], ["O", 0.9936, 0.3405, 0.4385], ["O", 0.2849, 0.3048, 0.902], ["O", 0.9178, 0.5016, 0.9208], ["O", 0.6588, 0.5346, 0.5596], ["O", 0.7513, 0.6941, 0.4195], ["P", 0.7791, 0.0977, 0.4119], ["O", 0.4871, 0.3981, 0.2143], ["O", 0.3592, 0.0439, 0.1216], ["Ti", 0.6338, 0.6083, 0.4454], ["O", 0.1084, 0.2023, 0.0361], ["O", 0.309, 0.0017, 0.9054], ["O", 0.5557, 0.3581, 0.4085], ["Ti", 0.2631, 0.849, 0.6548], ["O", 0.4075, 0.5508, 0.6084], ["O", 0.7925, 0.3454, 0.4441], ["Ti", 0.821, 0.3498, 0.7173], ["O", 0.7317, 0.66, 0.7975]]}, "structure_after_r2scan": {"lattice_angstrom": [[12.673, 0.233, 0.311], [0.233, 12.589, -0.483], [0.311, -0.483, 12.987]], "sites_fractional": [["O", 0.007, 0.8104, 0.7901], ["P", 0.064, 0.366, 0.2358], ["O", 0.3265, 0.9385, 0.2718], ["Ti", 0.0659, 0.644, 0.6323], ["O", 0.8434, 0.1138, 0.886], ["O", 0.4922, 0.4443, 0.0282], ["O", 0.039, 0.2459, 0.2347], ["Ti", 0.2499, 0.0442, 0.2887], ["O", 0.3618, 0.9586, 0.6825], ["O", 0.9153, 0.3247, 0.7957], ["Ti", 0.0656, 0.7416, 0.3088], ["O", 0.9147, 0.9876, 0.7367], ["O", 0.4596, 0.2501, 0.1381], ["O", 0.0966, 0.612, 0.3359], ["O", 0.9677, 0.4375, 0.2687], ["O", 0.2547, 0.7926, 0.7973], ["O", 0.0993, 0.7567, 0.1734], ["O", 0.903, 0.5727, 0.4308], ["O", 0.2229, 0.7007, 0.9611], ["Ti", 0.1563, 0.2937, 0.0116], ["O", 0.1847, 0.5796, 0.6981], ["O", 0.885, 0.9228, 0.9152], ["O", 0.5386, 0.6738, 0.7018], ["Ti", 0.6636, 0.306, 0.5033], ["O", 0.0556, 0.3564, 0.9242], ["Ti", 0.3813, 0.0582, 0.7799], ["O", 0.6563, 0.3654, 0.2326], ["O", 0.3527, 0.621, 0.8279], ["O", 0.9288, 0.7556, 0.3709], ["O", 0.1694, 0.0369, 0.4168], ["O", 0.7839, 0.1755, 0.1034], ["Ti", 0.6539, 0.577, 0.7378], ["Ti", 0.3817, 0.943, 0.9987], ["P", 0.9606, 0.8192, 0.8994], ["O", 0.5875, 0.498, 0.8346], ["O", 0.964, 0.5998, 0.7275], ["Ti", 0.3103, 0.5349, 0.7186], ["Ti", 0.6027, 0.0147, 0.8884], ["O", 0.9456, 0.7225, 0.5608], ["P", 0.8429, 0.0026, 0.834], ["P", 0.938, 0.3708, 0.9049], ["O", 0.526, 0.9379, 0.9721], ["O", 0.7306, 0.9903, 0.1515], ["O", 0.7831, 0.4804, 0.7442], ["O", 0.0418, 0.8441, 0.98], ["O", 0.7065, 0.1661, 0.4629], ["P", 0.151, 0.9338, 0.4684], ["O", 0.2729, 0.2396, 0.0875], ["O", 0.13, 0.7756, 0.6294], ["Ti", 0.5373, 0.3702, 0.1314], ["P", 0.3075, 0.7312, 0.8782], ["O", 0.6416, 0.1297, 0.9575], ["O", 0.3297, 0.1982, 0.7615], ["O", 0.1359, 0.8422, 0.385], ["P", 0.4635, 0.6669, 0.6128], ["P", 0.8893, 0.6925, 0.4623], ["O", 0.9016, 0.7194, 0.9192], ["Ti", 0.0446, 0.1225, 0.1481], ["Ti", 0.8665, 0.5965, 0.825], ["O", 0.2578, 0.8904, 0.0649], ["P", 0.3597, 0.1822, 0.1417], ["O", 0.141, 0.395, 0.3207], ["O", 0.1509, 0.9591, 0.7201], ["O", 0.5288, 0.6758, 0.5099], ["O", 0.6464, 0.3297, 0.028], ["O", 0.3749, 0.7505, 0.6211], ["O", 0.4596, 0.3103, 0.8531], ["O", 0.8699, 0.3163, 0.9836], ["O", 0.8327, 0.0028, 0.4118], ["O", 0.6461, 0.5335, 0.3566], ["Ti", 0.1559, 0.8022, 0.056], ["P", 0.591, 0.4311, 0.318], ["O", 0.1419, 0.039, 0.1906], ["O", 0.9199, 0.0521, 0.1609], ["O", 0.0502, 0.9475, 0.5394], ["O", 0.5205, 0.0629, 0.7899], ["O", 0.3251, 0.3927, 0.744], ["Ti", 0.7509, 0.2226, 0.9774], ["O", 0.11, 0.3845, 0.1263], ["P", 0.7982, 0.0798, 0.1706], ["P", 0.892, 0.3027, 0.4938], ["O", 0.6624, 0.3259, 0.6372], ["P", 0.3446, 0.3064, 0.8197], ["O", 0.325, 0.1701, 0.2543], ["Ti", 0.0391, 0.9029, 0.6764], ["O", 0.8997, 0.1918, 0.4258], ["O", 0.2476, 0.9035, 0.5274], ["O", 0.7034, 0.3036, 0.8435], ["O", 0.8723, 0.2789, 0.6055], ["Ti", 0.04, 0.4949, 0.4011], ["O", 0.0884, 0.5496, 0.5248], ["O", 0.7313, 0.9652, 0.8153], ["Ti", 0.5717, 0.3853, 0.9105], ["O", 0.3941, 0.7936, 0.9272], ["O", 0.781, 0.1412, 0.2846], ["O", 0.9866, 0.3651, 0.4709], ["O", 0.2661, 0.3256, 0.9112], ["O", 0.907, 0.4919, 0.9131], ["O", 0.6762, 0.5469, 0.5861], ["O", 0.7681, 0.7172, 0.4779], ["P", 0.8044, 0.1131, 0.3982], ["O", 0.49, 0.456, 0.2615], ["O", 0.3869, 0.072, 0.0881], ["Ti", 0.6639, 0.6171, 0.4781], ["O", 0.0853, 0.1755, 0.0247], ["O", 0.3254, 0.0112, 0.8975], ["O", 0.5686, 0.3709, 0.4167], ["Ti", 0.2635, 0.8565, 0.6629], ["O", 0.4111, 0.5567, 0.6118], ["O", 0.7889, 0.3595, 0.4585], ["Ti", 0.7832, 0.3377, 0.7293], ["O", 0.7372, 0.6677, 0.7983]]}, "run_times": ["r²SCAN and HSE06 on the channel's crystal in our DFT code (8 atoms): 8 s on 16 vCPUs (Intel Xeon).", "melt, quench and vibrations of the glass with PET-MAD, 6 runs (112 atoms): 2,794 to 4,199 s each on 4 vCPUs (AMD EPYC).", "r²SCAN relaxation of the glass in our DFT code, 6 runs (112 atoms): 216 to 617 s each on 16 vCPUs (AMD EPYC, Intel Xeon).", "levels of the glass in our DFT code, once with HSE06 and twice with dielectric-dependent PBE0, 6 runs (112 atoms): 343 to 1,052 s each on 16 vCPUs (AMD EPYC, Intel Xeon).", "melt and quench of the insulator on the channel with PET-MAD, 10 runs (276 atoms): 837 to 1,934 s each on 16 vCPUs (AMD EPYC, Intel Xeon).", "r²SCAN relaxation of the stack in our DFT code, 10 runs (372 atoms): 273 to 814 s each on 16 vCPUs (Intel Xeon)."]}